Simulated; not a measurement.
{"formula": "Ni21SnB20", "space_group": "Pm-3m", "property": "electric field gradients and quadrupole couplings", "method": {"name": "r²SCAN", "program": "our DFT code", "known_error": "In our tests on 74 crystals, 83 quadrupole couplings of various elements lay typically 10% from the measured ones, and within 25% four times in five, though small ones can be far off."}, "notes": ["The gradients are for atoms at rest. Vzz is the tensor's principal value of largest size. A coupling is the size of eQVzz/h, for the isotope's tabulated quadrupole moment Q (Stone, IAEA, INDC(NDS)-0833, 2021). A site's number counts its element's sites in the structure's order.", "Spin–orbit coupling is left out, which can move the gradients at and beside Sn. In our tests it moved some heavy elements' by next to nothing, and Bi's in Bi₂Se₃ by over half.", "The remaining notes are on the crystal's structure and ground state.", "r²SCAN puts grey tin, the reference for Sn, about 0.1 eV per atom too far below white tin, the metal (against the real difference in Mehl et al., arXiv:2010.07168). So a metal's formation energy can be about 0.1 eV too high for each Sn atom, as our fit to measured intermetallics also finds, with a wide scatter. That changes its energy above the hull only where elemental Sn is a competing phase."], "caution": "Some of these results are doubtful; see the notes after them.", "values": {"sites": {"Ni1": {"Vzz_1e21_V_per_m2": -1.05, "asymmetry": 0.0, "isotope": "61Ni", "quadrupole_coupling_size_MHz": 4.13, "highest_NQR_line_MHz": 2.06}, "Ni2": {"Vzz_1e21_V_per_m2": -7.41, "asymmetry": 0.0, "isotope": "61Ni", "quadrupole_coupling_size_MHz": 29.0, "highest_NQR_line_MHz": 14.5}, "Ni3": {"Vzz_1e21_V_per_m2": -2.9, "asymmetry": 0.6, "isotope": "61Ni", "quadrupole_coupling_size_MHz": 11.3, "highest_NQR_line_MHz": 6.0}, "Sn": {"Vzz_1e21_V_per_m2": 0.0}, "B1": {"Vzz_1e21_V_per_m2": 0.57, "asymmetry": 0.0, "Vzz_axis": "along ⟨111⟩", "isotope": "11B", "quadrupole_coupling_size_MHz": 0.564, "highest_NQR_line_MHz": 0.282}, "B2": {"Vzz_1e21_V_per_m2": 0.71, "asymmetry": 0.21, "Vzz_axis": "along ⟨110⟩", "isotope": "11B", "quadrupole_coupling_size_MHz": 0.693, "highest_NQR_line_MHz": 0.349}}}, "structure": {"cell": {"a": 7.129}, "sites": [["Ni", "3c", 0, 0.5, 0.5], ["Ni", "6e", 0.265, 0, 0], ["Ni", "12j", 0.5, 0.2069, 0.2069], ["Sn", "1b", 0.5, 0.5, 0.5], ["B", "8g", 0.2074, 0.2074, 0.2074], ["B", "12i", 0, 0.3014, 0.3014]], "relaxed_in": "r²SCAN", "starting_structure": "a measured one from the Crystallography Open Database"}, "ground_state": {"method": "r²SCAN", "program": "our DFT code", "energy_above_hull_meV_per_atom": 14, "magnetic_order": "none"}, "notes_on_the_results": {"notes": ["By Löwdin's projections, B1's p orbital along the axis of Vzz holds 0.94 electrons, and the two across it 0.94 each on average; B2's p orbital along the axis of Vzz holds 0.91 electrons, and the two across it 0.95 each on average. These counts move charge from anions to cations, so they compare only between sites with like neighbours, and to about 0.03 electron. In our tests an imbalance of under 0.2 electron followed the gradient poorly.", "The gradient at Ni1, Ni2 and Ni3 is less sure than the known error says. In our repeats of gradients over 0.3 × 10²¹ V/m² that passed our other checks, our DFT code's and VASP's sizes differed by over a quarter at 17 of 48 sites of Ni and 12 of 44 of Ir, against 4% of all others.", "At Ni1, Ni2 and Ni3, a coarser mesh of k-points may change the gradient by up to a quarter, or by 0.04 × 10²¹ V/m² where it is small."]}, "run_times": {"this_property": ["Our DFT code, r²SCAN single point with electric field gradients (42 atoms, 250 k-points): 20 s on 16 vCPUs (AMD EPYC).", "Our DFT code, r²SCAN single point with electric field gradients (42 atoms, 128 k-points): 41 s on 4 vCPUs (AMD EPYC).", "Our DFT code, r²SCAN single point (42 atoms, 256 k-points): 30 s on 16 vCPUs (AMD EPYC).", "Together these used 16 vCPU-minutes."]}}